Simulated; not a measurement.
{"series": "H, at the vacancy that O228 leaves in a stack of amorphous HfO₂ on amorphous Al₂O₃, and in stacks made from the same glass, by the share of Zr among Hf and Zr", "what_changes": "the share of Zr among Hf and Zr, and with it the glass's own bonds and built-in field, as it rearranged when its cations were replaced. So a change between members is partly an accident of this small cell, and needn't have the sign of the mean over a film", "about": "These values are gathered from the members' own records, and the series may have further members that aren't given here. A pair of members is compared in the methods that have both. The methods disagree on it if two put it in opposite orders, each by more than any stated margin, and it's otherwise too close to tell if one is within that margin. Signs are counted likewise. A percentage is null where the mean size is within the margin. Agreement between methods doesn't show that they're right.", "quantities": [{"quantity": "the binding energy against the free atoms or radicals, in eV, with the Fermi level at mid-gap in the material that each member names", "methods_and_checks": [{"for": ["0%: a vacancy of O, with amorphous HfO₂"], "about": "Plane-wave PAW DFT, with waves that fade out about a cutoff of 510 eV and end at 561, the one k-point (¼, ¼, ¼) and 0.01 eV of Gaussian smearing. The meta-GGA r²SCAN and the screened hybrid HSE06 each relaxed all the atoms, at a fixed lattice. The learned potential PET-MAD proposed the forms. Each defect is in its lowest held charge, and a group such as OH is whole unless a note says otherwise. A layer's band edges are calculated apart, in the same functional on a k-mesh, and lined up by the potential at its inner atoms. They are the bulk material's, and lack a thin layer's confinement, though a monolayer's are those of the lone sheet. A crystal's have r²SCAN's shift from spin–orbit coupling, which nothing else has, and a glass's lie in the tails of its bands. Against 10 measured activation energies of H₂'s reaction with dangling bonds and of the H's loss, with zero-point terms, HSE06 was 0.35 eV off on average (16% of their size). That missed our marks, but beat predicting no change between like cases. The others' mean misses were: HISS 0.36 eV (17%), r²SCAN 0.39 eV (18%). At the Si and Ge of a channel, its barriers counted from H₂ in the gas were on average 0.33 eV too low (21%), and its energies to free an H atom 0.48 eV too high (18%). Some of the measured barriers count from H₂ dissolved in the oxide, which could move that first error by 0.1 eV (6%) either way. Those are all in Si, SiGe, SiC or SiO₂, and no other material's, passivant's or step's energy was checked. r²SCAN's anharmonic X–H stretches were on average 2.6% from 12 measured ones, some of them on free surfaces. That failed our check, as it did no better between like cases than predicting no change. Against 10 measured levels of dangling bonds at Si and SiC under SiO₂, HSE06 was 0.58 eV off on average (28% of the gap). That failed our check, as it did no better between like cases than predicting no change. On Si its +1/0 levels were on average 0.31 eV too low (28%), and its 0/−1 levels 0.13 eV too high (12%). On SiC those of a C adatom over a second-layer C, which may not be the measured centre, were 2.01 eV too high (62%). Against 46 measured levels of main-group defects in bulk crystals, placed in the middle of such stacks' channels, HSE06 gave a value for 43, and was 0.13 eV off on average (7% of the gap). That missed our marks, but beat predicting no change between like cases. Against 24 measured levels of transition metals placed likewise, HSE06 was 0.18 eV off on average (13% of the gap). That passed our check. Against 9 measured levels in insulators, which are less surely assigned, HSE06 gave a value for 7, and was 0.54 eV off on average (8% of the insulator's calculated gap), mostly too low. That missed our marks, but beat predicting no change between like cases. Against 36 measured valence offsets at insulators, HSE06 was 0.73 eV off on average (36% of their size), mostly too low. That missed our marks, but beat predicting no change between like cases. HSE06's isotropic hyperfine couplings were a median of 22% from 9 measured ones. That missed our marks, but beat predicting no change between like cases. For amorphous HfO₂ on amorphous Al₂O₃, the HSE06 barrier for electrons from amorphous HfO₂ into amorphous Al₂O₃, as a mean over its interfaces, is 0.35 eV (126%) under the difference of their measured barriers on Si, and has the opposite sign, so which side's band edge is the higher is probably wrong here."}, {"for": ["100%: a vacancy of O, with amorphous ZrO₂"], "about": "Plane-wave PAW DFT, with waves that fade out about a cutoff of 510 eV and end at 561, the one k-point (¼, ¼, ¼) and 0.01 eV of Gaussian smearing. The meta-GGA r²SCAN and the screened hybrid HSE06 each relaxed all the atoms, at a fixed lattice. The learned potential PET-MAD proposed the forms. Each defect is in its lowest held charge, and a group such as OH is whole unless a note says otherwise. A layer's band edges are calculated apart, in the same functional on a k-mesh, and lined up by the potential at its inner atoms. They are the bulk material's, and lack a thin layer's confinement, though a monolayer's are those of the lone sheet. A crystal's have r²SCAN's shift from spin–orbit coupling, which nothing else has, and a glass's lie in the tails of its bands. Against 10 measured activation energies of H₂'s reaction with dangling bonds and of the H's loss, with zero-point terms, HSE06 was 0.35 eV off on average (16% of their size). That missed our marks, but beat predicting no change between like cases. The others' mean misses were: HISS 0.36 eV (17%), r²SCAN 0.39 eV (18%). At the Si and Ge of a channel, its barriers counted from H₂ in the gas were on average 0.33 eV too low (21%), and its energies to free an H atom 0.48 eV too high (18%). Some of the measured barriers count from H₂ dissolved in the oxide, which could move that first error by 0.1 eV (6%) either way. Those are all in Si, SiGe, SiC or SiO₂, and no other material's, passivant's or step's energy was checked. r²SCAN's anharmonic X–H stretches were on average 2.6% from 12 measured ones, some of them on free surfaces. That failed our check, as it did no better between like cases than predicting no change. Against 10 measured levels of dangling bonds at Si and SiC under SiO₂, HSE06 was 0.58 eV off on average (28% of the gap). That failed our check, as it did no better between like cases than predicting no change. On Si its +1/0 levels were on average 0.31 eV too low (28%), and its 0/−1 levels 0.13 eV too high (12%). On SiC those of a C adatom over a second-layer C, which may not be the measured centre, were 2.01 eV too high (62%). Against 46 measured levels of main-group defects in bulk crystals, placed in the middle of such stacks' channels, HSE06 gave a value for 43, and was 0.13 eV off on average (7% of the gap). That missed our marks, but beat predicting no change between like cases. Against 24 measured levels of transition metals placed likewise, HSE06 was 0.18 eV off on average (13% of the gap). That passed our check. Against 9 measured levels in insulators, which are less surely assigned, HSE06 gave a value for 7, and was 0.54 eV off on average (8% of the insulator's calculated gap), mostly too low. That missed our marks, but beat predicting no change between like cases. Against 36 measured valence offsets at insulators, HSE06 was 0.73 eV off on average (36% of their size), mostly too low. That missed our marks, but beat predicting no change between like cases. HSE06's isotropic hyperfine couplings were a median of 22% from 9 measured ones. That missed our marks, but beat predicting no change between like cases."}], "members": [{"member": "0%: a vacancy of O, with amorphous HfO₂", "note": "At mid-gap HSE06 has the charge +2 when bare, and +3 with the passivant. In HSE06's charge +3 the passivant has left the vacancy's neighbours, and bonds only to O116. That charge's energies and levels are those of the open vacancy with the passivant beside it. In HSE06's charge +2 the passivant has left the vacancy's neighbours, and bonds only to O116. That charge's energies and levels are those of the open vacancy with the passivant beside it. ", "HSE06": 2.7, "HISS": 2.89, "r²SCAN": 2.72}, {"member": "100%: a vacancy of O, with amorphous ZrO₂", "note": "At mid-gap HSE06 has the charge +2 when bare, and +3 with the passivant. Bare: In HSE06's charge +2 and 0 the atoms that have moved or rebonded reach nearly or right across the cell, so that form may need its own periodic images. In HSE06's charge +3 the passivant has left the vacancy's neighbours, and bonds only to O116. The vacancy has itself moved or spread, so that charge's energies and levels include a rearrangement, which the bare defect's may lack. In HSE06's charge +2 the passivant has left the vacancy's neighbours, and bonds only to O116. That charge's energies and levels are those of the open vacancy with the passivant beside it. Bare: In HSE06 these atoms have left their sites in the clean stack, by up to 1.6 Å: in charge +1 and 0, Al131. The energies and levels of such a charge include that rearrangement. Bare: In charge +2 and 0 the atoms ended in different forms in HSE06 and r²SCAN, so part of their difference is one of structure. With the passivant: In HSE06 these atoms have left their sites in the clean stack, by up to 1.7 Å: in charge +3, O88. The energies and levels of such a charge include that rearrangement.", "HSE06": 2.74, "HISS": 2.9}]}, {"quantity": "the energy that passivation takes up, in eV, with atoms exchanged with their elements and the Fermi level at mid-gap in the material that each member names"}, {"quantity": "the level +3/+2 with the passivant, in eV over the valence edge of the material that each member names", "methods_and_checks": [{"for": ["0%: a vacancy of O, with amorphous HfO₂"], "about": "Plane-wave PAW DFT, with waves that fade out about a cutoff of 510 eV and end at 561, the one k-point (¼, ¼, ¼) and 0.01 eV of Gaussian smearing. The meta-GGA r²SCAN and the screened hybrid HSE06 each relaxed all the atoms, at a fixed lattice. The learned potential PET-MAD proposed the forms. Each defect is in its lowest held charge, and a group such as OH is whole unless a note says otherwise. A layer's band edges are calculated apart, in the same functional on a k-mesh, and lined up by the potential at its inner atoms. They are the bulk material's, and lack a thin layer's confinement, though a monolayer's are those of the lone sheet. A crystal's have r²SCAN's shift from spin–orbit coupling, which nothing else has, and a glass's lie in the tails of its bands. Against 10 measured activation energies of H₂'s reaction with dangling bonds and of the H's loss, with zero-point terms, HSE06 was 0.35 eV off on average (16% of their size). That missed our marks, but beat predicting no change between like cases. The others' mean misses were: HISS 0.36 eV (17%), r²SCAN 0.39 eV (18%). At the Si and Ge of a channel, its barriers counted from H₂ in the gas were on average 0.33 eV too low (21%), and its energies to free an H atom 0.48 eV too high (18%). Some of the measured barriers count from H₂ dissolved in the oxide, which could move that first error by 0.1 eV (6%) either way. Those are all in Si, SiGe, SiC or SiO₂, and no other material's, passivant's or step's energy was checked. r²SCAN's anharmonic X–H stretches were on average 2.6% from 12 measured ones, some of them on free surfaces. That failed our check, as it did no better between like cases than predicting no change. Against 10 measured levels of dangling bonds at Si and SiC under SiO₂, HSE06 was 0.58 eV off on average (28% of the gap). That failed our check, as it did no better between like cases than predicting no change. On Si its +1/0 levels were on average 0.31 eV too low (28%), and its 0/−1 levels 0.13 eV too high (12%). On SiC those of a C adatom over a second-layer C, which may not be the measured centre, were 2.01 eV too high (62%). Against 46 measured levels of main-group defects in bulk crystals, placed in the middle of such stacks' channels, HSE06 gave a value for 43, and was 0.13 eV off on average (7% of the gap). That missed our marks, but beat predicting no change between like cases. Against 24 measured levels of transition metals placed likewise, HSE06 was 0.18 eV off on average (13% of the gap). That passed our check. Against 9 measured levels in insulators, which are less surely assigned, HSE06 gave a value for 7, and was 0.54 eV off on average (8% of the insulator's calculated gap), mostly too low. That missed our marks, but beat predicting no change between like cases. Against 36 measured valence offsets at insulators, HSE06 was 0.73 eV off on average (36% of their size), mostly too low. That missed our marks, but beat predicting no change between like cases. HSE06's isotropic hyperfine couplings were a median of 22% from 9 measured ones. That missed our marks, but beat predicting no change between like cases. For amorphous HfO₂ on amorphous Al₂O₃, the HSE06 barrier for electrons from amorphous HfO₂ into amorphous Al₂O₃, as a mean over its interfaces, is 0.35 eV (126%) under the difference of their measured barriers on Si, and has the opposite sign, so which side's band edge is the higher is probably wrong here."}, {"for": ["100%: a vacancy of O, with amorphous ZrO₂"], "about": "Plane-wave PAW DFT, with waves that fade out about a cutoff of 510 eV and end at 561, the one k-point (¼, ¼, ¼) and 0.01 eV of Gaussian smearing. The meta-GGA r²SCAN and the screened hybrid HSE06 each relaxed all the atoms, at a fixed lattice. The learned potential PET-MAD proposed the forms. Each defect is in its lowest held charge, and a group such as OH is whole unless a note says otherwise. A layer's band edges are calculated apart, in the same functional on a k-mesh, and lined up by the potential at its inner atoms. They are the bulk material's, and lack a thin layer's confinement, though a monolayer's are those of the lone sheet. A crystal's have r²SCAN's shift from spin–orbit coupling, which nothing else has, and a glass's lie in the tails of its bands. Against 10 measured activation energies of H₂'s reaction with dangling bonds and of the H's loss, with zero-point terms, HSE06 was 0.35 eV off on average (16% of their size). That missed our marks, but beat predicting no change between like cases. The others' mean misses were: HISS 0.36 eV (17%), r²SCAN 0.39 eV (18%). At the Si and Ge of a channel, its barriers counted from H₂ in the gas were on average 0.33 eV too low (21%), and its energies to free an H atom 0.48 eV too high (18%). Some of the measured barriers count from H₂ dissolved in the oxide, which could move that first error by 0.1 eV (6%) either way. Those are all in Si, SiGe, SiC or SiO₂, and no other material's, passivant's or step's energy was checked. r²SCAN's anharmonic X–H stretches were on average 2.6% from 12 measured ones, some of them on free surfaces. That failed our check, as it did no better between like cases than predicting no change. Against 10 measured levels of dangling bonds at Si and SiC under SiO₂, HSE06 was 0.58 eV off on average (28% of the gap). That failed our check, as it did no better between like cases than predicting no change. On Si its +1/0 levels were on average 0.31 eV too low (28%), and its 0/−1 levels 0.13 eV too high (12%). On SiC those of a C adatom over a second-layer C, which may not be the measured centre, were 2.01 eV too high (62%). Against 46 measured levels of main-group defects in bulk crystals, placed in the middle of such stacks' channels, HSE06 gave a value for 43, and was 0.13 eV off on average (7% of the gap). That missed our marks, but beat predicting no change between like cases. Against 24 measured levels of transition metals placed likewise, HSE06 was 0.18 eV off on average (13% of the gap). That passed our check. Against 9 measured levels in insulators, which are less surely assigned, HSE06 gave a value for 7, and was 0.54 eV off on average (8% of the insulator's calculated gap), mostly too low. That missed our marks, but beat predicting no change between like cases. Against 36 measured valence offsets at insulators, HSE06 was 0.73 eV off on average (36% of their size), mostly too low. That missed our marks, but beat predicting no change between like cases. HSE06's isotropic hyperfine couplings were a median of 22% from 9 measured ones. That missed our marks, but beat predicting no change between like cases."}], "members": [{"member": "0%: a vacancy of O, with amorphous HfO₂", "note": "In HSE06 these two charges are never the lowest together. In HSE06's charge +3 the passivant has left the vacancy's neighbours, and bonds only to O116. That charge's energies and levels are those of the open vacancy with the passivant beside it. In HSE06's charge +2 the passivant has left the vacancy's neighbours, and bonds only to O116. That charge's energies and levels are those of the open vacancy with the passivant beside it. ", "HSE06": 4.66, "HISS": 5.36, "TASK": 4.16, "r²SCAN": 3.8}, {"member": "100%: a vacancy of O, with amorphous ZrO₂", "note": "In HSE06 these two charges are never the lowest together. In HSE06's charge +3 the passivant has left the vacancy's neighbours, and bonds only to O116. The vacancy has itself moved or spread, so that charge's energies and levels include a rearrangement, which the bare defect's may lack. In HSE06's charge +2 the passivant has left the vacancy's neighbours, and bonds only to O116. That charge's energies and levels are those of the open vacancy with the passivant beside it. Bare: In HSE06 these atoms have left their sites in the clean stack, by up to 1.6 Å: in charge +1 and 0, Al131. The energies and levels of such a charge include that rearrangement. Bare: In charge +2 and 0 the atoms ended in different forms in HSE06 and r²SCAN, so part of their difference is one of structure. With the passivant: In HSE06 these atoms have left their sites in the clean stack, by up to 1.7 Å: in charge +3, O88. The energies and levels of such a charge include that rearrangement.", "HSE06": 5.37, "HISS": 6.14, "TASK": 4.05, "r²SCAN": 4.19}], "agreement": {"margin": 0.05, "HISS against HSE06": {"on_each_member's_sign": {"agree": 2, "disagree": 0}, "on_each_pair's_order": {"agree": 1, "disagree": 0}, "mean_difference": 0.735, "mean_absolute_difference_as_percent_of_the_mean_size": 14.7, "mean_absolute_difference_in_changes_between_members_as_percent_of_their_mean_size": 9.9}, "TASK against HSE06": {"on_each_member's_sign": {"agree": 2, "disagree": 0}, "on_each_pair's_order": {"agree": 0, "disagree": 1}, "mean_difference": -0.91, "mean_absolute_difference_as_percent_of_the_mean_size": 18.1, "mean_absolute_difference_in_changes_between_members_as_percent_of_their_mean_size": 115.5}, "r²SCAN against HSE06": {"on_each_member's_sign": {"agree": 2, "disagree": 0}, "on_each_pair's_order": {"agree": 1, "disagree": 0}, "mean_difference": -1.02, "mean_absolute_difference_as_percent_of_the_mean_size": 20.3, "mean_absolute_difference_in_changes_between_members_as_percent_of_their_mean_size": 45.1}}}, {"quantity": "the level +3/+1 with the passivant, in eV over the valence edge of the material that each member names", "methods_and_checks": [{"for": ["0%: a vacancy of O, with amorphous HfO₂"], "about": "Plane-wave PAW DFT, with waves that fade out about a cutoff of 510 eV and end at 561, the one k-point (¼, ¼, ¼) and 0.01 eV of Gaussian smearing. The meta-GGA r²SCAN and the screened hybrid HSE06 each relaxed all the atoms, at a fixed lattice. The learned potential PET-MAD proposed the forms. Each defect is in its lowest held charge, and a group such as OH is whole unless a note says otherwise. A layer's band edges are calculated apart, in the same functional on a k-mesh, and lined up by the potential at its inner atoms. They are the bulk material's, and lack a thin layer's confinement, though a monolayer's are those of the lone sheet. A crystal's have r²SCAN's shift from spin–orbit coupling, which nothing else has, and a glass's lie in the tails of its bands. Against 10 measured activation energies of H₂'s reaction with dangling bonds and of the H's loss, with zero-point terms, HSE06 was 0.35 eV off on average (16% of their size). That missed our marks, but beat predicting no change between like cases. The others' mean misses were: HISS 0.36 eV (17%), r²SCAN 0.39 eV (18%). At the Si and Ge of a channel, its barriers counted from H₂ in the gas were on average 0.33 eV too low (21%), and its energies to free an H atom 0.48 eV too high (18%). Some of the measured barriers count from H₂ dissolved in the oxide, which could move that first error by 0.1 eV (6%) either way. Those are all in Si, SiGe, SiC or SiO₂, and no other material's, passivant's or step's energy was checked. r²SCAN's anharmonic X–H stretches were on average 2.6% from 12 measured ones, some of them on free surfaces. That failed our check, as it did no better between like cases than predicting no change. Against 10 measured levels of dangling bonds at Si and SiC under SiO₂, HSE06 was 0.58 eV off on average (28% of the gap). That failed our check, as it did no better between like cases than predicting no change. On Si its +1/0 levels were on average 0.31 eV too low (28%), and its 0/−1 levels 0.13 eV too high (12%). On SiC those of a C adatom over a second-layer C, which may not be the measured centre, were 2.01 eV too high (62%). Against 46 measured levels of main-group defects in bulk crystals, placed in the middle of such stacks' channels, HSE06 gave a value for 43, and was 0.13 eV off on average (7% of the gap). That missed our marks, but beat predicting no change between like cases. Against 24 measured levels of transition metals placed likewise, HSE06 was 0.18 eV off on average (13% of the gap). That passed our check. Against 9 measured levels in insulators, which are less surely assigned, HSE06 gave a value for 7, and was 0.54 eV off on average (8% of the insulator's calculated gap), mostly too low. That missed our marks, but beat predicting no change between like cases. Against 36 measured valence offsets at insulators, HSE06 was 0.73 eV off on average (36% of their size), mostly too low. That missed our marks, but beat predicting no change between like cases. HSE06's isotropic hyperfine couplings were a median of 22% from 9 measured ones. That missed our marks, but beat predicting no change between like cases. For amorphous HfO₂ on amorphous Al₂O₃, the HSE06 barrier for electrons from amorphous HfO₂ into amorphous Al₂O₃, as a mean over its interfaces, is 0.35 eV (126%) under the difference of their measured barriers on Si, and has the opposite sign, so which side's band edge is the higher is probably wrong here."}, {"for": ["100%: a vacancy of O, with amorphous ZrO₂"], "about": "Plane-wave PAW DFT, with waves that fade out about a cutoff of 510 eV and end at 561, the one k-point (¼, ¼, ¼) and 0.01 eV of Gaussian smearing. The meta-GGA r²SCAN and the screened hybrid HSE06 each relaxed all the atoms, at a fixed lattice. The learned potential PET-MAD proposed the forms. Each defect is in its lowest held charge, and a group such as OH is whole unless a note says otherwise. A layer's band edges are calculated apart, in the same functional on a k-mesh, and lined up by the potential at its inner atoms. They are the bulk material's, and lack a thin layer's confinement, though a monolayer's are those of the lone sheet. A crystal's have r²SCAN's shift from spin–orbit coupling, which nothing else has, and a glass's lie in the tails of its bands. Against 10 measured activation energies of H₂'s reaction with dangling bonds and of the H's loss, with zero-point terms, HSE06 was 0.35 eV off on average (16% of their size). That missed our marks, but beat predicting no change between like cases. The others' mean misses were: HISS 0.36 eV (17%), r²SCAN 0.39 eV (18%). At the Si and Ge of a channel, its barriers counted from H₂ in the gas were on average 0.33 eV too low (21%), and its energies to free an H atom 0.48 eV too high (18%). Some of the measured barriers count from H₂ dissolved in the oxide, which could move that first error by 0.1 eV (6%) either way. Those are all in Si, SiGe, SiC or SiO₂, and no other material's, passivant's or step's energy was checked. r²SCAN's anharmonic X–H stretches were on average 2.6% from 12 measured ones, some of them on free surfaces. That failed our check, as it did no better between like cases than predicting no change. Against 10 measured levels of dangling bonds at Si and SiC under SiO₂, HSE06 was 0.58 eV off on average (28% of the gap). That failed our check, as it did no better between like cases than predicting no change. On Si its +1/0 levels were on average 0.31 eV too low (28%), and its 0/−1 levels 0.13 eV too high (12%). On SiC those of a C adatom over a second-layer C, which may not be the measured centre, were 2.01 eV too high (62%). Against 46 measured levels of main-group defects in bulk crystals, placed in the middle of such stacks' channels, HSE06 gave a value for 43, and was 0.13 eV off on average (7% of the gap). That missed our marks, but beat predicting no change between like cases. Against 24 measured levels of transition metals placed likewise, HSE06 was 0.18 eV off on average (13% of the gap). That passed our check. Against 9 measured levels in insulators, which are less surely assigned, HSE06 gave a value for 7, and was 0.54 eV off on average (8% of the insulator's calculated gap), mostly too low. That missed our marks, but beat predicting no change between like cases. Against 36 measured valence offsets at insulators, HSE06 was 0.73 eV off on average (36% of their size), mostly too low. That missed our marks, but beat predicting no change between like cases. HSE06's isotropic hyperfine couplings were a median of 22% from 9 measured ones. That missed our marks, but beat predicting no change between like cases."}], "members": [{"member": "0%: a vacancy of O, with amorphous HfO₂", "note": "In HSE06's charge +3 the passivant has left the vacancy's neighbours, and bonds only to O116. That charge's energies and levels are those of the open vacancy with the passivant beside it. In HSE06's charge +2 the passivant has left the vacancy's neighbours, and bonds only to O116. That charge's energies and levels are those of the open vacancy with the passivant beside it. ", "HSE06": 2.96, "HISS": 3.51, "TASK": 2.29, "r²SCAN": 2.11}, {"member": "100%: a vacancy of O, with amorphous ZrO₂", "note": "In HSE06's charge +3 the passivant has left the vacancy's neighbours, and bonds only to O116. The vacancy has itself moved or spread, so that charge's energies and levels include a rearrangement, which the bare defect's may lack. In HSE06's charge +2 the passivant has left the vacancy's neighbours, and bonds only to O116. That charge's energies and levels are those of the open vacancy with the passivant beside it. Bare: In HSE06 these atoms have left their sites in the clean stack, by up to 1.6 Å: in charge +1 and 0, Al131. The energies and levels of such a charge include that rearrangement. Bare: In charge +2 and 0 the atoms ended in different forms in HSE06 and r²SCAN, so part of their difference is one of structure. With the passivant: In HSE06 these atoms have left their sites in the clean stack, by up to 1.7 Å: in charge +3, O88. The energies and levels of such a charge include that rearrangement.", "HSE06": 3.59, "HISS": 4.22, "TASK": 2.42, "r²SCAN": 2.57}], "agreement": {"margin": 0.05, "HISS against HSE06": {"on_each_member's_sign": {"agree": 2, "disagree": 0}, "on_each_pair's_order": {"agree": 1, "disagree": 0}, "mean_difference": 0.59, "mean_absolute_difference_as_percent_of_the_mean_size": 18.0, "mean_absolute_difference_in_changes_between_members_as_percent_of_their_mean_size": 12.7}, "TASK against HSE06": {"on_each_member's_sign": {"agree": 2, "disagree": 0}, "on_each_pair's_order": {"agree": 1, "disagree": 0}, "mean_difference": -0.92, "mean_absolute_difference_as_percent_of_the_mean_size": 28.1, "mean_absolute_difference_in_changes_between_members_as_percent_of_their_mean_size": 79.4}, "r²SCAN against HSE06": {"on_each_member's_sign": {"agree": 2, "disagree": 0}, "on_each_pair's_order": {"agree": 1, "disagree": 0}, "mean_difference": -0.935, "mean_absolute_difference_as_percent_of_the_mean_size": 28.5, "mean_absolute_difference_in_changes_between_members_as_percent_of_their_mean_size": 27.0}}}, {"quantity": "the level +2/+1 with the passivant, in eV over the valence edge of the material that each member names", "methods_and_checks": [{"for": ["0%: a vacancy of O, with amorphous HfO₂"], "about": "Plane-wave PAW DFT, with waves that fade out about a cutoff of 510 eV and end at 561, the one k-point (¼, ¼, ¼) and 0.01 eV of Gaussian smearing. The meta-GGA r²SCAN and the screened hybrid HSE06 each relaxed all the atoms, at a fixed lattice. The learned potential PET-MAD proposed the forms. Each defect is in its lowest held charge, and a group such as OH is whole unless a note says otherwise. A layer's band edges are calculated apart, in the same functional on a k-mesh, and lined up by the potential at its inner atoms. They are the bulk material's, and lack a thin layer's confinement, though a monolayer's are those of the lone sheet. A crystal's have r²SCAN's shift from spin–orbit coupling, which nothing else has, and a glass's lie in the tails of its bands. Against 10 measured activation energies of H₂'s reaction with dangling bonds and of the H's loss, with zero-point terms, HSE06 was 0.35 eV off on average (16% of their size). That missed our marks, but beat predicting no change between like cases. The others' mean misses were: HISS 0.36 eV (17%), r²SCAN 0.39 eV (18%). At the Si and Ge of a channel, its barriers counted from H₂ in the gas were on average 0.33 eV too low (21%), and its energies to free an H atom 0.48 eV too high (18%). Some of the measured barriers count from H₂ dissolved in the oxide, which could move that first error by 0.1 eV (6%) either way. Those are all in Si, SiGe, SiC or SiO₂, and no other material's, passivant's or step's energy was checked. r²SCAN's anharmonic X–H stretches were on average 2.6% from 12 measured ones, some of them on free surfaces. That failed our check, as it did no better between like cases than predicting no change. Against 10 measured levels of dangling bonds at Si and SiC under SiO₂, HSE06 was 0.58 eV off on average (28% of the gap). That failed our check, as it did no better between like cases than predicting no change. On Si its +1/0 levels were on average 0.31 eV too low (28%), and its 0/−1 levels 0.13 eV too high (12%). On SiC those of a C adatom over a second-layer C, which may not be the measured centre, were 2.01 eV too high (62%). Against 46 measured levels of main-group defects in bulk crystals, placed in the middle of such stacks' channels, HSE06 gave a value for 43, and was 0.13 eV off on average (7% of the gap). That missed our marks, but beat predicting no change between like cases. Against 24 measured levels of transition metals placed likewise, HSE06 was 0.18 eV off on average (13% of the gap). That passed our check. Against 9 measured levels in insulators, which are less surely assigned, HSE06 gave a value for 7, and was 0.54 eV off on average (8% of the insulator's calculated gap), mostly too low. That missed our marks, but beat predicting no change between like cases. Against 36 measured valence offsets at insulators, HSE06 was 0.73 eV off on average (36% of their size), mostly too low. That missed our marks, but beat predicting no change between like cases. HSE06's isotropic hyperfine couplings were a median of 22% from 9 measured ones. That missed our marks, but beat predicting no change between like cases. For amorphous HfO₂ on amorphous Al₂O₃, the HSE06 barrier for electrons from amorphous HfO₂ into amorphous Al₂O₃, as a mean over its interfaces, is 0.35 eV (126%) under the difference of their measured barriers on Si, and has the opposite sign, so which side's band edge is the higher is probably wrong here."}, {"for": ["100%: a vacancy of O, with amorphous ZrO₂"], "about": "Plane-wave PAW DFT, with waves that fade out about a cutoff of 510 eV and end at 561, the one k-point (¼, ¼, ¼) and 0.01 eV of Gaussian smearing. The meta-GGA r²SCAN and the screened hybrid HSE06 each relaxed all the atoms, at a fixed lattice. The learned potential PET-MAD proposed the forms. Each defect is in its lowest held charge, and a group such as OH is whole unless a note says otherwise. A layer's band edges are calculated apart, in the same functional on a k-mesh, and lined up by the potential at its inner atoms. They are the bulk material's, and lack a thin layer's confinement, though a monolayer's are those of the lone sheet. A crystal's have r²SCAN's shift from spin–orbit coupling, which nothing else has, and a glass's lie in the tails of its bands. Against 10 measured activation energies of H₂'s reaction with dangling bonds and of the H's loss, with zero-point terms, HSE06 was 0.35 eV off on average (16% of their size). That missed our marks, but beat predicting no change between like cases. The others' mean misses were: HISS 0.36 eV (17%), r²SCAN 0.39 eV (18%). At the Si and Ge of a channel, its barriers counted from H₂ in the gas were on average 0.33 eV too low (21%), and its energies to free an H atom 0.48 eV too high (18%). Some of the measured barriers count from H₂ dissolved in the oxide, which could move that first error by 0.1 eV (6%) either way. Those are all in Si, SiGe, SiC or SiO₂, and no other material's, passivant's or step's energy was checked. r²SCAN's anharmonic X–H stretches were on average 2.6% from 12 measured ones, some of them on free surfaces. That failed our check, as it did no better between like cases than predicting no change. Against 10 measured levels of dangling bonds at Si and SiC under SiO₂, HSE06 was 0.58 eV off on average (28% of the gap). That failed our check, as it did no better between like cases than predicting no change. On Si its +1/0 levels were on average 0.31 eV too low (28%), and its 0/−1 levels 0.13 eV too high (12%). On SiC those of a C adatom over a second-layer C, which may not be the measured centre, were 2.01 eV too high (62%). Against 46 measured levels of main-group defects in bulk crystals, placed in the middle of such stacks' channels, HSE06 gave a value for 43, and was 0.13 eV off on average (7% of the gap). That missed our marks, but beat predicting no change between like cases. Against 24 measured levels of transition metals placed likewise, HSE06 was 0.18 eV off on average (13% of the gap). That passed our check. Against 9 measured levels in insulators, which are less surely assigned, HSE06 gave a value for 7, and was 0.54 eV off on average (8% of the insulator's calculated gap), mostly too low. That missed our marks, but beat predicting no change between like cases. Against 36 measured valence offsets at insulators, HSE06 was 0.73 eV off on average (36% of their size), mostly too low. That missed our marks, but beat predicting no change between like cases. HSE06's isotropic hyperfine couplings were a median of 22% from 9 measured ones. That missed our marks, but beat predicting no change between like cases."}], "members": [{"member": "0%: a vacancy of O, with amorphous HfO₂", "note": "In HSE06 these two charges are never the lowest together. In HSE06's charge +3 the passivant has left the vacancy's neighbours, and bonds only to O116. That charge's energies and levels are those of the open vacancy with the passivant beside it. In HSE06's charge +2 the passivant has left the vacancy's neighbours, and bonds only to O116. That charge's energies and levels are those of the open vacancy with the passivant beside it. ", "HSE06": 1.26, "HISS": 1.67, "TASK": 0.42, "r²SCAN": 0.43}, {"member": "100%: a vacancy of O, with amorphous ZrO₂", "note": "In HSE06 these two charges are never the lowest together. In HSE06's charge +3 the passivant has left the vacancy's neighbours, and bonds only to O116. The vacancy has itself moved or spread, so that charge's energies and levels include a rearrangement, which the bare defect's may lack. In HSE06's charge +2 the passivant has left the vacancy's neighbours, and bonds only to O116. That charge's energies and levels are those of the open vacancy with the passivant beside it. Bare: In HSE06 these atoms have left their sites in the clean stack, by up to 1.6 Å: in charge +1 and 0, Al131. The energies and levels of such a charge include that rearrangement. Bare: In charge +2 and 0 the atoms ended in different forms in HSE06 and r²SCAN, so part of their difference is one of structure. With the passivant: In HSE06 these atoms have left their sites in the clean stack, by up to 1.7 Å: in charge +3, O88. The energies and levels of such a charge include that rearrangement.", "HSE06": 1.81, "HISS": 2.3, "TASK": 0.79, "r²SCAN": 0.95}], "agreement": {"margin": 0.05, "HISS against HSE06": {"on_each_member's_sign": {"agree": 2, "disagree": 0}, "on_each_pair's_order": {"agree": 1, "disagree": 0}, "mean_difference": 0.45, "mean_absolute_difference_as_percent_of_the_mean_size": 29.3, "mean_absolute_difference_in_changes_between_members_as_percent_of_their_mean_size": 14.5}, "TASK against HSE06": {"on_each_member's_sign": {"agree": 2, "disagree": 0}, "on_each_pair's_order": {"agree": 1, "disagree": 0}, "mean_difference": -0.93, "mean_absolute_difference_as_percent_of_the_mean_size": 60.6, "mean_absolute_difference_in_changes_between_members_as_percent_of_their_mean_size": 32.7}, "r²SCAN against HSE06": {"on_each_member's_sign": {"agree": 2, "disagree": 0}, "on_each_pair's_order": {"agree": 1, "disagree": 0}, "mean_difference": -0.845, "mean_absolute_difference_as_percent_of_the_mean_size": 55.0, "mean_absolute_difference_in_changes_between_members_as_percent_of_their_mean_size": 5.5}}}]}